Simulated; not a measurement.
{"formula": "CdZnSeS", "space_group": "P3m1", "property": "second-order optical susceptibility", "method": {"name": "r²SCAN perturbation theory to third order, for the electrons at low frequency with the ions held", "program": "The DFT code, with our own scripts for the figures over directions", "known_error": "In our tests on CdTe, ZnGeP₂, GaAs and ZnO, whose gaps in r²SCAN are under 1.5 eV, the largest entries were 1.2, 1.2, 1.35 and 3.2 times those measured with infrared light (ZnO's by Zu et al., arXiv:2304.14532), and a smaller entry was far rougher."}, "notes": ["The response has local fields but no excitons, and keeps r²SCAN's own gap, which is about 1.1 eV on its k-mesh, though a mesh can miss the band edges.", "d is half of χ⁽²⁾, in Voigt's notation with x along a and z along c. Symmetry, and Kleinman's at low frequency, gives the entries that aren't listed, and all change sign in the inverted crystal.", "A powder's d is Kurtz and Perry's root mean square over orientations, which ignores phase matching. The largest d is a size, without its sign.", "Miller's ratio is the powder's d over the cube of the mean linear susceptibility.", "The remaining notes are on the crystal's structure and ground state.", "The gap in r²SCAN is typically 20 to 30% too narrow, by our tests."], "values": {"powder_d_pm_per_V": 15.5, "largest_d_with_pump_and_harmonic_polarised_alike_pm_per_V": 35.3, "light_polarised_for_that_d": "along c", "d_pm_per_V": {"d33": 35.3, "d22": 3.07, "d31": 1.05}, "refractive_indices_for_light_polarised": {"across c": 2.438, "along c": 2.484}, "miller_ratio_pm_per_V": 0.123}, "structure": {"cell": {"a": 4.041, "c": 6.775}, "sites": [["Cd", "1a", 0, 0, 0], ["Zn", "1b", "1/3", "2/3", 0.4721], ["Se", "1b", "1/3", "2/3", 0.833], ["S", "1a", 0, 0, 0.3733]], "relaxed_in": "r²SCAN", "starting_structure": "a calculated one from the Materials Project"}, "ground_state": {"method": "r²SCAN", "program": "dft", "energy_above_hull_meV_per_atom": 87, "magnetic_order": "none"}, "run_times": {"this_property": ["r²SCAN DFPT Raman tensors and χ⁽²⁾ with their ground state (4 atoms, 144 k-points, 1,008-point k-mesh for the density and further k-points of its own for the field's response): 2.8 min on 16 vCPUs (AMD EPYC)."]}}